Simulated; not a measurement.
{"film": "amorphous In–Ga–Zn oxide (In:Ga:Zn = 4:1:1)", "defect": "none", "method": "Plane-wave PAW DFT in VASP 6.6.1, with the potentials In_d, Ga_d_GW, Zn, O and H, at 450 eV, in a periodic amorphous cell of about 72 metal atoms, made self-consistent at the one k-point (¼, ¼, ¼). Each run begins with a rough one in PBEsol, which in a charged cell gives a BRMIX warning, as it starts from neutral atoms. Every run is a single point at a structure that r²SCAN relaxed in our DFT code, in a cell that a learned potential had quenched. r²SCAN and LAK are meta-GGAs, and HSE06 is a screened hybrid. A quadrupole coupling, as NMR sees it, is C_Q = eQV_zz/h, where V_zz is the largest principal value in size of the electric field gradient at the nucleus, with the atoms at rest and no spin. η is that tensor's asymmetry, from 0 to 1, and near 1 the sign of C_Q means little. Q is 2.85783 for ²H, −25.58 for ¹⁷O, 772 for ¹¹⁵In, 107 for ⁷¹Ga and 122 for ⁶⁷Zn, in mb (Pyykkö, Mol. Phys. 116, 1328, 2018), the last good to 8%. The cores are frozen, so their polarisation is left out. Semicore r²SCAN frees the s and p shells under the metals' d shells, with their _sv_GW potentials at 520 eV. In, Ga and Zn count as bonded to O within 2.65, 2.35 and 2.5 Å, and to H within 2.45, 2.2 and 2.25, and H to O within 1.3.", "film's_making": "The film is modelled by 7 cubic, periodic and stoichiometric cells of 174 atoms, with no surface and no hydrogen of their own. A learned potential cooled each from a melt, at 10 K/ps from 1,900 to 700 K, at no pressure. 1 more of this film's cells was dropped for beginning to crystallise. r²SCAN relaxed the cells to zero pressure, though a cube keeps a shear stress of about 1 GPa, and aged them: it put a vacancy (neutral, and +2) or a proton at each O, or a hydride beside each metal atom, relaxed, undid that and relaxed again, and kept any form that was over 0.04 eV lower with no O–O or metal–metal bond. A wider search can still find lower ones. A sputtered or ALD film isn't made so, and its structure may differ.", "known_errors": "Against PySCF's r²SCAN with all electrons in 11 small molecules, the gradients at In, Ga and Zn were on average 10 to 12% too small with the usual potentials, and 2 to 4% with semicore ones, which free the next s and p shells. With either they were about 4% too small at O, and 3% too large at H. In four cells of amorphous InGaZnO₄, semicore potentials raised In's by 10%, Ga's by 9% and Zn's by 4%. No value here is corrected for that. In five defects' cells with the usual potentials, a cutoff of 600 eV or four k-points moved an element's in r²SCAN by under 1% on average. No larger cell was tried, and no second code has repeated a film.", "lab_check": "Against seven measured couplings of Zn, Ga and O in crystalline oxides and hydroxides, r²SCAN's median miss was 20%, which misses our bar of 15%, LAK's 20% and HSE06's 18%. r²SCAN's were 20 to 26% too small at three Ga, 43% at the one Zn, and up to 17% too large at three O. With semicore potentials, which we tried afterwards, its median miss was 18%. We found none at In or H, or in a film.", "series": "Quadrupole couplings: perfect cells of amorphous In–Ga–Zn oxide (In:Ga:Zn = 4:1:1)", "cell": {"name": "cell 3", "atoms": "In48 Ga12 Zn12 O102", "side_Å": 13.18, "film's_density_g/cm³": 6.37}, "¹¹⁵In": {"columns": "the atom (and its neighbours), its shortest and longest bonds in Å, C_Q in MHz in r²SCAN, LAK, HSE06 and semicore r²SCAN, and η in r²SCAN", "rows": ["0 (5 O) 2.05 2.34 248 244 260 266 0.84", "1 (6 O) 2.06 2.42 320 315 336 357 0.88", "2 (5 O) 2.01 2.24 -387 -384 -411 -420 0.63", "3 (6 O) 2.15 2.27 163 159 173 185 0.45", "4 (6 O) 2.11 2.45 287 286 302 303 0.22", "5 (6 O) 2.09 2.34 -209 -207 -220 -210 0.62", "6 (6 O) 2.07 2.33 204 202 210 213 0.78", "7 (6 O) 2.05 2.26 -126 -125 -131 -135 0.65", "8 (5 O) 2.10 2.23 292 289 307 320 0.55", "9 (6 O) 2.11 2.40 81 80 87 93 0.79", "10 (6 O) 2.11 2.34 -206 -205 -217 -212 0.41", "11 (6 O) 2.09 2.48 279 278 292 300 0.81", "12 (5 O) 2.04 2.24 224 222 234 252 0.85", "13 (5 O) 2.05 2.16 184 180 193 196 0.54", "14 (6 O) 2.12 2.33 118 116 126 137 0.64", "15 (6 O) 2.13 2.24 -66 -64 -69 70 0.97", "16 (5 O) 2.05 2.23 209 205 218 234 0.97", "17 (6 O) 2.10 2.40 153 151 164 168 0.68", "18 (5 O) 2.03 2.22 142 140 151 154 0.62", "19 (5 O) 2.00 2.25 -159 -157 -168 -155 0.92", "20 (6 O) 2.06 2.34 270 269 280 285 0.37", "21 (6 O) 2.06 2.58 245 244 256 273 0.78", "22 (6 O) 2.06 2.43 -255 -253 -267 -252 0.21", "23 (6 O) 2.10 2.35 161 160 169 177 0.83", "24 (6 O) 2.08 2.41 -128 -127 -134 -131 0.49", "25 (6 O) 2.09 2.35 -253 -250 -269 -271 0.42", "26 (6 O) 2.09 2.40 -120 -119 -125 -124 0.73", "27 (6 O) 2.06 2.43 317 315 332 338 0.78", "28 (6 O) 2.08 2.46 -112 -113 -118 -131 0.37", "29 (5 O) 2.05 2.47 -251 -247 -266 -274 0.86", "30 (7 O) 2.05 2.55 -326 -323 -342 -340 0.50", "31 (6 O) 2.06 2.36 -169 -168 -177 -178 0.37", "32 (5 O) 2.04 2.36 -290 -288 -309 -314 0.74", "33 (5 O) 2.04 2.22 -301 -298 -321 -339 0.56", "34 (5 O) 2.05 2.27 -117 -114 -123 -132 0.09", "35 (6 O) 2.12 2.61 -154 -155 -162 177 0.97", "36 (5 O) 2.03 2.41 -326 -324 -344 -345 0.62", "37 (6 O) 2.11 2.46 262 261 274 275 0.41", "38 (6 O) 2.08 2.27 92 91 95 104 0.66", "39 (6 O) 2.07 2.38 205 203 214 219 0.85", "40 (5 O) 2.05 2.19 -184 -183 -195 -207 0.79", "41 (6 O) 2.12 2.26 114 113 121 125 0.91", "42 (6 O) 2.09 2.27 176 173 185 189 0.68", "43 (5 O) 2.06 2.22 -157 -156 -168 -176 0.48", "44 (6 O) 2.11 2.32 -214 -213 -225 -237 0.67", "45 (5 O) 2.00 2.51 -380 -378 -402 -406 0.53", "46 (4 O) 2.05 2.10 64 63 69 75 0.81", "47 (5 O) 2.06 2.40 -272 -268 -289 -300 0.21"], "mean_size_of_C_Q_MHz": {"all": {"r²SCAN": 208, "LAK": 206, "HSE06": 219, "semicore r²SCAN": 225}, "the 17 with 5 O": {"r²SCAN": 242, "LAK": 240, "HSE06": 256, "semicore r²SCAN": 264}, "the 29 with 6 O": {"r²SCAN": 188, "LAK": 187, "HSE06": 198, "semicore r²SCAN": 202}}}, "⁷¹Ga": {"columns": "the atom (and its neighbours), its shortest and longest bonds in Å, C_Q in MHz in r²SCAN, LAK, HSE06 and semicore r²SCAN, and η in r²SCAN", "rows": ["48 (4 O) 1.83 1.89 -9.1 -9.0 -9.5 -9.8 0.38", "49 (4 O) 1.82 1.92 -13.5 -13.6 -14.1 -15.2 0.85", "50 (5 O) 1.87 2.00 14.5 14.5 14.6 15.9 0.77", "51 (4 O) 1.82 1.85 18.8 18.7 19.4 20.7 0.75", "52 (6 O) 1.90 2.11 -7.7 -7.8 -8.0 -8.3 0.68", "53 (4 O) 1.81 1.90 -16.0 -16.0 -16.7 -17.1 0.45", "54 (5 O) 1.90 2.00 11.2 11.3 11.6 12.3 0.68", "55 (4 O) 1.82 1.90 16.2 16.3 16.9 18.2 0.21", "56 (4 O) 1.82 1.93 20.6 20.6 21.4 22.6 0.21", "57 (5 O) 1.88 2.11 -6.3 -6.2 -6.7 -6.6 0.93", "58 (5 O) 1.83 2.08 13.0 13.1 13.5 14.2 0.48", "59 (4 O) 1.83 1.86 -16.6 -16.5 -17.2 -17.5 0.58"], "mean_size_of_C_Q_MHz": {"all": {"r²SCAN": 13.6, "LAK": 13.6, "HSE06": 14.1, "semicore r²SCAN": 14.9}, "the 7 with 4 O": {"r²SCAN": 15.8, "LAK": 15.8, "HSE06": 16.4, "semicore r²SCAN": 17.3}, "the 4 with 5 O": {"r²SCAN": 11.3, "LAK": 11.3, "HSE06": 11.6, "semicore r²SCAN": 12.2}}}, "⁶⁷Zn": {"columns": "the atom (and its neighbours), its shortest and longest bonds in Å, C_Q in MHz in r²SCAN, LAK, HSE06 and semicore r²SCAN, and η in r²SCAN", "rows": ["60 (4 O) 1.89 2.08 34.0 34.7 34.4 34.7 0.48", "61 (5 O) 1.89 2.18 -16.0 -16.2 -16.5 -15.9 0.72", "62 (4 O) 1.92 2.09 23.6 23.9 23.8 24.8 0.57", "63 (4 O) 1.94 2.08 14.5 14.9 14.9 14.8 0.87", "64 (4 O) 1.89 2.06 -22.3 -22.5 -23.4 -22.6 0.77", "65 (4 O) 1.92 2.08 23.4 23.8 23.7 24.5 0.27", "66 (4 O) 1.89 2.13 22.9 23.3 23.2 24.2 0.87", "67 (4 O) 1.96 2.08 12.8 13.1 13.0 14.2 0.94", "68 (4 O) 1.94 2.03 22.7 23.1 22.8 23.4 0.46", "69 (5 O) 2.00 2.16 26.3 27.0 26.5 26.9 0.41", "70 (4 O) 1.95 2.05 9.8 10.2 10.0 9.4 0.72", "71 (5 O) 1.97 2.28 32.1 32.9 32.1 33.4 0.37"], "mean_size_of_C_Q_MHz": {"all": {"r²SCAN": 21.7, "LAK": 22.1, "HSE06": 22.0, "semicore r²SCAN": 22.4}, "the 9 with 4 O": {"r²SCAN": 20.7, "LAK": 21.0, "HSE06": 21.0, "semicore r²SCAN": 21.4}, "the 3 with 5 O": {"r²SCAN": 24.8, "LAK": 25.4, "HSE06": 25.0, "semicore r²SCAN": 25.4}}}, "¹⁷O": {"columns": "the atom (and its neighbours), its shortest and longest bonds in Å, C_Q in MHz in r²SCAN, LAK, HSE06 and semicore r²SCAN, and η in r²SCAN", "rows": ["72 (In4Zn) 2.02 2.46 0.86 0.79 1.00 0.87 0.95", "73 (In4) 2.15 2.55 1.66 -1.59 1.76 1.64 1.00", "74 (InGaZn2) 1.96 2.23 -1.97 -1.86 2.09 -1.98 0.98", "75 (In2Zn2) 2.04 2.26 -2.29 -2.15 -2.42 -2.29 0.69", "76 (In3Ga) 2.00 2.21 2.59 2.50 2.67 2.59 0.43", "77 (In3) 2.08 2.13 5.40 4.97 5.68 5.38 0.61", "78 (In3Zn) 1.97 2.16 2.06 1.97 2.08 2.05 0.89", "79 (In2Ga) 1.90 2.09 4.75 4.38 4.99 4.77 0.55", "80 (In4) 2.10 2.40 -2.95 -2.82 -3.05 -2.92 0.93", "81 (In2Zn2) 1.89 2.15 2.86 2.62 3.04 2.86 0.63", "82 (In2Ga) 1.85 2.25 5.62 5.26 5.84 5.63 0.42", "83 (In2GaZn) 1.86 2.47 2.32 2.14 2.42 2.31 0.88", "84 (In3Ga) 1.98 2.43 -1.47 -1.48 -1.45 -1.47 0.92", "85 (InGaZn) 1.83 2.10 4.77 4.45 4.97 4.78 0.87", "86 (In2Ga) 1.83 2.16 4.38 4.07 4.56 4.39 0.48", "87 (InZn3) 1.96 2.35 1.73 1.64 1.81 1.74 0.62", "88 (In3) 2.06 2.11 4.45 4.02 4.75 4.45 0.74", "89 (InGaZn2) 1.92 2.18 -1.84 -1.80 -1.90 -1.85 0.76", "90 (In3Ga) 2.05 2.42 -2.66 -2.44 -2.85 -2.65 0.36", "91 (In3Ga) 1.96 2.28 -1.65 -1.68 -1.64 -1.66 0.48", "92 (In3Ga) 1.87 2.41 3.50 3.36 3.57 3.49 0.45", "93 (In4) 2.11 2.33 -1.78 -1.62 -1.92 -1.79 0.60", "94 (In3Zn) 2.06 2.20 2.96 2.79 3.11 2.94 0.45", "95 (In2GaZn) 1.88 2.35 4.68 4.43 4.89 4.69 0.74", "96 (InGa2) 1.87 2.05 4.68 4.27 4.96 4.69 0.41", "97 (In3Ga) 1.92 2.35 -2.75 -2.67 -2.80 -2.74 0.80", "98 (In2Ga) 1.82 2.30 4.56 4.23 4.78 4.57 0.82", "99 (In3) 2.03 2.20 4.83 4.42 5.14 4.83 0.30", "100 (In2Ga) 1.81 2.20 -3.54 -3.32 -3.69 -3.55 0.68", "101 (In3Ga) 1.84 2.48 3.13 -2.95 3.30 3.14 0.98", "102 (In2Ga) 1.84 2.06 4.10 3.73 4.35 4.09 0.82", "103 (In3Ga) 1.93 2.61 4.78 4.36 5.08 4.79 0.08", "104 (In3) 2.07 2.14 2.73 2.54 2.90 2.73 0.83", "105 (In2Ga) 1.82 2.34 -3.83 -3.57 -4.04 -3.84 0.80", "106 (Ga2Zn) 1.88 1.92 3.48 3.24 3.64 3.49 0.50", "107 (In2Zn2) 1.97 2.14 -1.33 -1.26 -1.39 -1.31 0.29", "108 (In2GaZn) 1.85 2.43 3.46 3.26 3.61 3.46 0.55", "109 (In3) 2.03 2.13 5.82 5.37 6.12 5.82 0.73", "110 (In3) 2.06 2.09 5.12 4.68 5.41 5.11 0.61", "111 (In3Zn) 2.06 2.34 -2.01 1.98 -2.15 -2.00 0.98", "112 (In3Zn) 2.11 2.19 1.05 0.98 1.18 1.06 0.72", "113 (In2Ga) 1.82 2.17 5.20 4.72 5.49 5.21 0.36", "114 (In3Zn) 1.95 2.24 1.74 1.71 1.72 1.74 0.77", "115 (In2Zn) 1.99 2.09 5.57 5.16 5.83 5.55 0.33", "116 (In4) 2.09 2.26 2.34 2.24 2.39 2.33 0.87", "117 (In3) 2.04 2.10 4.92 4.45 5.24 4.90 0.36", "118 (In2Ga) 1.90 2.07 4.90 4.49 5.19 4.89 0.47", "119 (In3Zn) 1.99 2.40 -2.59 -2.43 -2.73 -2.55 0.75", "120 (In4) 2.12 2.40 0.98 0.87 1.07 0.98 0.70", "121 (In2Ga) 1.86 2.10 4.56 4.18 4.80 4.55 0.17", "122 (In3Ga) 1.85 2.35 3.60 3.29 3.85 3.61 0.31", "123 (In3) 2.00 2.19 4.72 4.37 4.98 4.70 0.73", "124 (In3Zn) 1.95 2.26 -1.95 -1.87 -1.95 -1.94 0.78", "125 (In3Zn) 1.99 2.28 -1.09 -0.92 -1.27 -1.09 0.33", "126 (In3Zn) 2.01 2.23 3.41 3.13 3.61 3.40 0.23", "127 (In4) 2.07 2.32 -2.69 -2.51 -2.85 -2.67 0.39", "128 (In3Zn) 2.08 2.29 3.06 2.81 3.24 3.04 0.32", "129 (In2Ga) 1.85 2.12 5.28 4.84 5.56 5.27 0.21", "130 (In3Zn) 2.01 2.27 2.78 2.52 3.00 2.77 0.31", "131 (In2GaZn) 1.90 2.32 -2.93 -2.76 -3.06 -2.91 0.47", "132 (In4) 2.09 2.46 3.66 3.36 3.87 3.65 0.45", "133 (In4) 2.13 2.30 -2.44 -2.26 -2.61 -2.43 0.89", "134 (In2Ga2) 1.90 2.51 3.73 3.50 3.86 3.71 0.80", "135 (In3Zn) 2.10 2.26 2.41 2.23 2.62 2.41 0.49", "136 (InGaZn) 1.84 2.05 5.73 5.21 5.96 5.71 0.48", "137 (In2Ga2) 1.93 2.18 -3.39 -3.22 -3.50 -3.39 0.17", "138 (In3Zn) 2.00 2.22 -1.69 -1.59 -1.80 -1.67 0.78", "139 (In3Ga) 1.93 2.20 3.11 2.95 3.20 3.10 0.69", "140 (In2Ga2) 1.93 2.27 3.83 3.63 3.99 3.84 0.26", "141 (In4) 2.10 2.27 1.52 1.42 1.60 1.51 0.41", "142 (In3Zn) 1.94 2.28 3.60 3.36 3.79 3.59 0.14", "143 (In3) 2.05 2.18 3.44 3.12 3.67 3.43 0.54", "144 (In4) 2.12 2.24 1.72 1.53 1.86 1.70 0.84", "145 (In3) 2.05 2.11 4.67 4.13 5.03 4.67 0.62", "146 (In3Ga) 1.96 2.27 2.09 1.90 2.26 2.10 0.31", "147 (In2Ga) 1.83 2.18 4.63 4.28 4.87 4.64 0.17", "148 (InZn2) 1.92 2.04 -4.03 -3.82 -4.24 -4.02 0.99", "149 (InGaZn2) 1.85 2.32 -3.25 -3.06 -3.35 -3.24 0.79", "150 (In3) 2.04 2.17 -4.14 -3.88 -4.38 -4.12 0.97", "151 (In2Ga) 1.84 2.18 6.26 5.86 6.52 6.27 0.36", "152 (In3Zn) 2.08 2.21 2.41 2.25 2.58 2.41 0.68", "153 (In4) 2.11 2.40 2.91 2.72 3.10 2.90 0.20", "154 (In3Ga) 1.89 2.23 -1.92 -1.89 -1.97 -1.93 0.74", "155 (In2Ga) 1.82 2.16 5.47 5.13 5.71 5.48 0.20", "156 (In3Zn) 2.01 2.33 2.11 2.06 2.12 2.09 0.79", "157 (In3Zn) 2.06 2.38 3.42 3.24 3.58 3.41 0.91", "158 (In4) 2.16 2.45 1.49 1.51 1.49 1.48 0.66", "159 (In2Ga) 1.87 2.12 5.40 5.04 5.65 5.40 0.44", "160 (In3Ga) 2.11 2.19 -2.35 -2.19 -2.47 -2.33 0.89", "161 (In3Zn) 2.08 2.22 -2.66 -2.56 -2.73 -2.65 0.26", "162 (In2Ga) 1.83 2.09 5.19 4.70 5.49 5.19 0.46", "163 (In4) 2.09 2.36 2.46 2.28 2.58 2.44 0.83", "164 (In3Zn) 2.01 2.34 2.73 2.56 2.88 2.73 0.58", "165 (In3Ga) 1.88 2.58 -3.59 -3.46 -3.71 -3.59 0.38", "166 (In2GaZn) 2.00 2.30 1.67 1.56 1.79 1.67 0.85", "167 (In3Zn) 1.89 2.21 -2.28 -2.28 -2.32 -2.24 0.95", "168 (In3) 2.01 2.14 5.43 5.00 5.75 5.42 0.65", "169 (In3Zn) 2.05 2.19 -2.74 -2.52 -2.94 -2.74 0.84", "170 (In2Ga2) 1.91 2.40 2.58 2.40 2.69 2.57 0.17", "171 (In2GaZn) 1.93 2.26 3.04 2.84 3.23 3.04 0.71", "172 (In3Zn) 2.00 2.41 -0.93 -0.80 -1.00 -0.91 0.73", "173 (In2GaZn) 1.89 2.40 2.00 1.88 2.12 2.01 0.29"], "mean_size_of_C_Q_MHz": {"all": {"r²SCAN": 3.24, "LAK": 3.02, "HSE06": 3.41, "semicore r²SCAN": 3.24}, "the 34 with 3 metals": {"r²SCAN": 4.75, "LAK": 4.38, "HSE06": 5.0, "semicore r²SCAN": 4.75}, "the 67 with 4 metals": {"r²SCAN": 2.51, "LAK": 2.36, "HSE06": 2.63, "semicore r²SCAN": 2.51}}}, "run_times": ["r²SCAN ground state, with core levels and field gradients, in VASP (174 atoms): 561 s on 16 vCPUs (AMD EPYC).", "LAK ground state, with core levels and field gradients, in VASP (174 atoms): 641 s on 16 vCPUs (Intel Xeon).", "HSE06 ground state, with core levels and field gradients, in VASP (174 atoms): 2,611 s on 16 vCPUs (AMD EPYC).", "semicore r²SCAN ground state, with core levels and field gradients, in VASP (174 atoms): 2,593 s on 16 vCPUs (AMD EPYC)."]}